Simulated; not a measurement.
{"material": "β-Al₀.₂₅In₀.₂₅Ga₁.₅O₃/β-Al₀.₂₅Ga₁.₇₅O₃ on β-Ga₂O₃(010)", "family": "junctions of β-Ga₂O₃'s alloys", "design": {"substrate": "beta-Ga2O3", "face": "010", "first": "beta-Al0.25In0.25Ga1.5O3", "second": "beta-Al0.25Ga1.75O3"}, "junction": "β-Al₀.₂₅In₀.₂₅Ga₁.₅O₃/β-Al₀.₂₅Ga₁.₇₅O₃ on β-Ga₂O₃(010)", "structure": "β-gallia", "substrate": "β-Ga₂O₃", "face": "(010)", "method": {"program": "dft", "version": "0.2.0 for most permittivities and relaxations of superlattices", "settings": "PAW at 520 eV. Each layer is relaxed in r²SCAN as a strained bulk crystal. Its band edges are those of a dielectric-dependent hybrid, which is PBE0 with its share of exact exchange set once to the inverse of the layer's electronic permittivity in r²SCAN. r²SCAN adds the shifts from a finer k-mesh and from spin–orbit coupling. The potentials at the atoms of an r²SCAN superlattice line up the two layers, whose middles are held while the interfaces relax, and the barriers are the mean of its two interfaces'."}, "check_against_measurements": {"summary": "The barrier for electrons was compared with 10 measured junctions of β-(Al,Ga)₂O₃ on β-Ga₂O₃ (Bhuiyan et al., 2020, 2021 and 2023; Wakabayashi et al., 2018), each a valence offset from photoemission plus measured gaps, with up to 52% Al, which was rounded to eighths. Its mean error was 0.07 eV in a value and 0.12 eV in a change between two junctions, but nine of the ten come from one laboratory and are uncertain by 0.15 to 0.2 eV, and four are on (100), which isn't offered here since its calculated value depends by up to 0.2 eV on where the alloy's cell is cut. The barrier for holes, on which the type of alignment rests, failed its check, and the face's effect, alloys with In or more Al, other substrates and the gaps are unchecked.", "properties": {"barrier for electrons": {"bar": "met", "least_change_taken_as_resolved": "0.2 eV"}}, "failed": {"barrier for holes": "an error in a change of 0.133 eV, against a bar of 0.06 and 0.125 for predicting no change"}}, "warnings": "An alloy is one small ordered cell, the interfaces are undoped, and the atoms don't vibrate. Whether a layer could be grown, or would relax its strain, separate or take another structure, is untested.", "definitions": "The barrier for electrons is the second layer's conduction edge less the first's, and that for holes is the first's valence edge less the second's. Of the four methods, the last is the result, and the only one that the check against measurements speaks of. The substrate only sets the lattice in the plane. Strain is positive under tension, against a lattice that in an alloy is interpolated linearly between calculated ones.", "barriers_from_the_first_layer_into_the_second_eV": {"r²SCAN": {"electrons": 0.212, "holes": -0.024}, "HSE06": {"electrons": 0.226, "holes": -0.018}, "dielectric-dependent hybrid": {"electrons": 0.233, "holes": -0.01}, "that hybrid with spin–orbit coupling": {"electrons": 0.233, "holes": -0.01}}, "calculated_alignment": "between straddling and staggered, as one barrier is under 0.1 eV", "layers": [{"material": "β-Al₀.₂₅In₀.₂₅Ga₁.₅O₃", "is_an_ordered_model_of_an_alloy": true, "strains_along_the_cell_vectors_in_the_plane_percent": [-0.5, -1.02], "principal_strains_in_the_plane_percent": [-1.34, -0.37], "strain_along_the_growth_percent": 0.46, "mean_bonds_A": {"In–O": 2.131, "Ga–O": 2.003, "Al–O": 1.948, "Ga–O in tetrahedra": 1.842}, "electronic_permittivity_r2scan": 3.69, "share_of_exact_exchange": 0.271, "orbitals_of_the_edges_r2scan": {"valence": {"O 2p": 0.985, "Ga 3d": 0.011}, "conduction": {"O 2s": 0.306, "O 2p": 0.038, "In 5s": 0.12, "Ga 4s": 0.487, "Ga 4p": 0.011, "Al 3s": 0.038}}, "gap_eV": {"r²SCAN": 2.966, "HSE06": 4.083, "dielectric-dependent hybrid": 5.015, "that hybrid with spin–orbit coupling": 5.016}, "structure_before_relaxing_A": {"symbols": ["O", "O", "O", "O", "O", "O", "O", "O", "O", "O", "O", "O", "In", "Ga", "Ga", "Al", "Ga", "Ga", "Ga", "Ga"], "cell": [[5.809, 0.0, 0.0], [-2.925066, 11.899769, 0.0], [0.0, 0.0, 3.08582]], "positions": [[0.156354, 1.963462, 0.0], [2.764431, 2.05866, 0.0], [0.04208, 5.902285, 0.0], [2.841854, 5.997484, 0.0], [0.119503, 9.841109, 0.0], [2.72758, 9.936307, 0.0], [4.304387, 0.047599, 1.54291], [1.582036, 3.891225, 1.54291], [4.190113, 3.986423, 1.54291], [-1.306179, 7.913346, 1.54291], [1.301898, 8.008545, 1.54291], [-1.420453, 11.85217, 1.54291], [2.990452, 4.045922, 0.0], [-0.106518, 7.853848, 0.0], [1.356015, 1.903963, 1.54291], [1.527919, 9.995806, 1.54291], [4.354899, 1.070979, 0.0], [-1.470965, 10.82879, 0.0], [-0.008432, 4.878905, 1.54291], [2.892366, 7.020864, 1.54291]]}, "structure_after_relaxing_A": {"symbols": ["O", "O", "O", "O", "O", "O", "O", "O", "O", "O", "O", "O", "In", "Ga", "Ga", "Al", "Ga", "Ga", "Ga", "Ga"], "cell": [[5.809, 0.0, 0.0], [-2.925066, 11.899769, 0.0], [0.0, 0.0, 3.084163]], "positions": [[0.108369, 1.820526, 0.0], [2.705071, 1.898684, 0.0], [0.097661, 5.990014, 0.0], [2.887297, 6.192791, 0.0], [0.155158, 9.88106, 0.0], [2.656668, 9.942785, 0.0], [4.295977, -0.058725, 1.542082], [1.487696, 3.821811, 1.542082], [4.365185, 3.966412, 1.542082], [-1.253187, 8.006634, 1.542082], [1.317648, 8.125497, 1.542082], [-1.466552, 11.758752, 1.542082], [2.988538, 4.06399, 0.0], [-0.062183, 7.920304, 0.0], [1.283253, 1.776055, 1.542082], [1.506962, 10.015277, 1.542082], [4.30332, 0.946083, 0.0], [-1.503131, 10.758053, 0.0], [0.044103, 4.976214, 1.542082], [2.921489, 7.195474, 1.542082]]}}, {"material": "β-Al₀.₂₅Ga₁.₇₅O₃", "is_an_ordered_model_of_an_alloy": true, "strains_along_the_cell_vectors_in_the_plane_percent": [0.41, 0.46], "principal_strains_in_the_plane_percent": [0.41, 0.48], "strain_along_the_growth_percent": -0.43, "mean_bonds_A": {"Al–O": 1.945, "Ga–O": 1.997, "Ga–O in tetrahedra": 1.846}, "electronic_permittivity_r2scan": 3.67, "share_of_exact_exchange": 0.272, "orbitals_of_the_edges_r2scan": {"valence": {"O 2p": 0.985, "Ga 4p": 0.006, "Ga 3d": 0.006}, "conduction": {"O 2s": 0.312, "O 2p": 0.026, "Al 3s": 0.039, "Ga 4s": 0.607, "Ga 4p": 0.015}}, "gap_eV": {"r²SCAN": 3.154, "HSE06": 4.292, "dielectric-dependent hybrid": 5.239, "that hybrid with spin–orbit coupling": 5.24}, "structure_before_relaxing_A": {"symbols": ["O", "O", "O", "O", "O", "O", "O", "O", "O", "O", "O", "O", "Al", "Ga", "Ga", "Ga", "Ga", "Ga", "Ga", "Ga"], "cell": [[5.809, 0.0, 0.0], [-2.925066, 11.899769, 0.0], [0.0, 0.0, 3.014985]], "positions": [[0.156354, 1.963462, 0.0], [2.764431, 2.05866, 0.0], [0.04208, 5.902285, 0.0], [2.841854, 5.997484, 0.0], [0.119503, 9.841109, 0.0], [2.72758, 9.936307, 0.0], [4.304387, 0.047599, 1.507493], [1.582036, 3.891225, 1.507493], [4.190113, 3.986423, 1.507493], [-1.306179, 7.913346, 1.507493], [1.301898, 8.008545, 1.507493], [-1.420453, 11.85217, 1.507493], [2.990452, 4.045922, 0.0], [-0.106518, 7.853848, 0.0], [1.356015, 1.903963, 1.507493], [1.527919, 9.995806, 1.507493], [4.354899, 1.070979, 0.0], [-1.470965, 10.82879, 0.0], [-0.008432, 4.878905, 1.507493], [2.892366, 7.020864, 1.507493]]}, "structure_after_relaxing_A": {"symbols": ["O", "O", "O", "O", "O", "O", "O", "O", "O", "O", "O", "O", "Al", "Ga", "Ga", "Ga", "Ga", "Ga", "Ga", "Ga"], "cell": [[5.809, 0.0, 0.0], [-2.925066, 11.899769, 0.0], [0.0, 0.0, 3.009877]], "positions": [[0.160487, 1.993425, 0.0], [2.79136, 2.129432, 0.0], [0.03143, 5.880489, 0.0], [2.842587, 5.92308, 0.0], [0.115785, 9.829417, 0.0], [2.735962, 9.956781, 0.0], [4.311138, 0.058715, 1.504938], [1.615019, 3.909708, 1.504938], [4.132336, 4.01775, 1.504938], [-1.324289, 7.877501, 1.504938], [1.308981, 7.993755, 1.504938], [-1.411767, 11.883042, 1.504938], [2.973799, 4.062206, 0.0], [-0.103024, 7.811971, 0.0], [1.385064, 1.917858, 1.504938], [1.520453, 10.008525, 1.504938], [4.359147, 1.108296, 0.0], [-1.46156, 10.830242, 0.0], [-0.025392, 4.829126, 1.504938], [2.881826, 6.976373, 1.504938]]}}], "superlattice": {"thicknesses_A": {"β-Al₀.₂₅Ga₁.₇₅O₃": 10.5, "β-Al₀.₂₅In₀.₂₅Ga₁.₅O₃": 10.8}, "atoms_held": [2, 5, 9, 12, 16, 19, 22, 25, 29, 32, 36, 39, 44, 47, 50, 53, 58, 61, 64, 67, 71, 74, 78, 81, 85, 88, 93, 96, 100, 103, 107, 110, 113, 116, 121, 124, 127, 130, 135, 138], "structure_before_relaxing_A": {"symbols": ["O", "O", "O", "O", "O", "O", "O", "O", "O", "O", "O", "O", "O", "O", "O", "O", "O", "O", "O", "O", "O", "O", "O", "O", "O", "O", "O", "O", "O", "O", "O", "O", "O", "O", "O", "O", "O", "O", "O", "O", "O", "O", "Al", "Al", "Al", "Al", "Ga", "Ga", "Ga", "Ga", "Ga", "Ga", "Ga", "Ga", "Ga", "Ga", "Ga", "Ga", "Ga", "Ga", "Ga", "Ga", "Ga", "Ga", "Ga", "Ga", "Ga", "Ga", "Ga", "Ga", "O", "O", "O", "O", "O", "O", "O", "O", "O", "O", "O", "O", "O", "O", "O", "O", "O", "O", "O", "O", "O", "O", "O", "O", "O", "O", "O", "O", "O", "O", "O", "O", "O", "O", "O", "O", "O", "O", "O", "O", "O", "O", "In", "In", "In", "Ga", "Ga", "Ga", "Ga", "Ga", "Ga", "Ga", "Ga", "Al", "Al", "Al", "Ga", "Ga", "Ga", "Ga", "Ga", "Ga", "Ga", "Ga", "Ga", "Ga", "Ga", "Ga", "Ga", "Ga"], "cell": [[5.809, 0.0, 0.0], [-2.925066, 11.899769, 0.0], [0.0, 0.0, 21.32914]], "positions": [[0.160487, 1.993425, 0.0], [0.160487, 1.993425, 3.009877], [0.160487, 1.993425, 6.019754], [0.160487, 1.993425, 9.029631], [2.79136, 2.129432, 3.009877], [2.79136, 2.129432, 6.019754], [2.79136, 2.129432, 9.029631], [0.03143, 5.880489, 0.0], [0.03143, 5.880489, 3.009877], [0.03143, 5.880489, 6.019754], [0.03143, 5.880489, 9.029631], [2.842587, 5.92308, 3.009877], [2.842587, 5.92308, 6.019754], [2.842587, 5.92308, 9.029631], [0.115785, 9.829417, 0.0], [0.115785, 9.829417, 3.009877], [0.115785, 9.829417, 6.019754], [0.115785, 9.829417, 9.029631], [2.735962, 9.956781, 3.009877], [2.735962, 9.956781, 6.019754], [2.735962, 9.956781, 9.029631], [4.311138, 0.058715, 1.504938], [4.311138, 0.058715, 4.514815], [4.311138, 0.058715, 7.524692], [1.615019, 3.909708, 1.504938], [1.615019, 3.909708, 4.514815], [1.615019, 3.909708, 7.524692], [1.615019, 3.909708, 10.534569], [4.132336, 4.01775, 1.504938], [4.132336, 4.01775, 4.514815], [4.132336, 4.01775, 7.524692], [-1.324289, 7.877501, 1.504938], [-1.324289, 7.877501, 4.514815], [-1.324289, 7.877501, 7.524692], [-1.324289, 7.877501, 10.534569], [1.308981, 7.993755, 1.504938], [1.308981, 7.993755, 4.514815], [1.308981, 7.993755, 7.524692], [-1.411767, 11.883042, 1.504938], [-1.411767, 11.883042, 4.514815], [-1.411767, 11.883042, 7.524692], [-1.411767, 11.883042, 10.534569], [2.973799, 4.062206, 0.0], [2.973799, 4.062206, 3.009877], [2.973799, 4.062206, 6.019754], [2.973799, 4.062206, 9.029631], [-0.103024, 7.811971, 3.009877], [-0.103024, 7.811971, 6.019754], [-0.103024, 7.811971, 9.029631], [1.385064, 1.917858, 1.504938], [1.385064, 1.917858, 4.514815], [1.385064, 1.917858, 7.524692], [1.520453, 10.008525, 1.504938], [1.520453, 10.008525, 4.514815], [1.520453, 10.008525, 7.524692], [1.520453, 10.008525, 10.534569], [4.359147, 1.108296, 0.0], [4.359147, 1.108296, 3.009877], [4.359147, 1.108296, 6.019754], [4.359147, 1.108296, 9.029631], [-1.46156, 10.830242, 3.009877], [-1.46156, 10.830242, 6.019754], [-1.46156, 10.830242, 9.029631], [-0.025392, 4.829126, 1.504938], [-0.025392, 4.829126, 4.514815], [-0.025392, 4.829126, 7.524692], [2.881826, 6.976373, 1.504938], [2.881826, 6.976373, 4.514815], [2.881826, 6.976373, 7.524692], [2.881826, 6.976373, 10.534569], [0.108369, 1.820526, 12.076651], [0.108369, 1.820526, 15.160814], [0.108369, 1.820526, 18.244977], [2.705071, 1.898684, 12.076651], [2.705071, 1.898684, 15.160814], [2.705071, 1.898684, 18.244977], [2.705071, 1.898684, -0.0], [0.097661, 5.990014, 12.076651], [0.097661, 5.990014, 15.160814], [0.097661, 5.990014, 18.244977], [2.887297, 6.192791, 12.076651], [2.887297, 6.192791, 15.160814], [2.887297, 6.192791, 18.244977], [2.887297, 6.192791, -0.0], [0.155158, 9.88106, 12.076651], [0.155158, 9.88106, 15.160814], [0.155158, 9.88106, 18.244977], [2.656668, 9.942785, 12.076651], [2.656668, 9.942785, 15.160814], [2.656668, 9.942785, 18.244977], [2.656668, 9.942785, -0.0], [1.370911, 11.841044, 10.53457], [1.370911, 11.841044, 13.618733], [1.370911, 11.841044, 16.702896], [1.370911, 11.841044, 19.787059], [1.487696, 3.821811, 13.618733], [1.487696, 3.821811, 16.702896], [1.487696, 3.821811, 19.787059], [4.365185, 3.966412, 10.53457], [4.365185, 3.966412, 13.618733], [4.365185, 3.966412, 16.702896], [4.365185, 3.966412, 19.787059], [-1.253187, 8.006634, 13.618733], [-1.253187, 8.006634, 16.702896], [-1.253187, 8.006634, 19.787059], [1.317648, 8.125497, 10.53457], [1.317648, 8.125497, 13.618733], [1.317648, 8.125497, 16.702896], [1.317648, 8.125497, 19.787059], [-1.466552, 11.758752, 13.618733], [-1.466552, 11.758752, 16.702896], [-1.466552, 11.758752, 19.787059], [2.988538, 4.06399, 12.076651], [2.988538, 4.06399, 15.160814], [2.988538, 4.06399, 18.244977], [-0.062183, 7.920304, 12.076651], [-0.062183, 7.920304, 15.160814], [-0.062183, 7.920304, 18.244977], [-0.062183, 7.920304, -0.0], [1.283253, 1.776055, 10.53457], [1.283253, 1.776055, 13.618733], [1.283253, 1.776055, 16.702896], [1.283253, 1.776055, 19.787059], [1.506962, 10.015277, 13.618733], [1.506962, 10.015277, 16.702896], [1.506962, 10.015277, 19.787059], [4.30332, 0.946083, 12.076651], [4.30332, 0.946083, 15.160814], [4.30332, 0.946083, 18.244977], [-1.503131, 10.758053, 12.076651], [-1.503131, 10.758053, 15.160814], [-1.503131, 10.758053, 18.244977], [-1.503131, 10.758053, -0.0], [0.044103, 4.976214, 10.53457], [0.044103, 4.976214, 13.618733], [0.044103, 4.976214, 16.702896], [0.044103, 4.976214, 19.787059], [2.921489, 7.195474, 13.618733], [2.921489, 7.195474, 16.702896], [2.921489, 7.195474, 19.787059]]}, "structure_after_relaxing_A": {"symbols": ["O", "O", "O", "O", "O", "O", "O", "O", "O", "O", "O", "O", "O", "O", "O", "O", "O", "O", "O", "O", "O", "O", "O", "O", "O", "O", "O", "O", "O", "O", "O", "O", "O", "O", "O", "O", "O", "O", "O", "O", "O", "O", "Al", "Al", "Al", "Al", "Ga", "Ga", "Ga", "Ga", "Ga", "Ga", "Ga", "Ga", "Ga", "Ga", "Ga", "Ga", "Ga", "Ga", "Ga", "Ga", "Ga", "Ga", "Ga", "Ga", "Ga", "Ga", "Ga", "Ga", "O", "O", "O", "O", "O", "O", "O", "O", "O", "O", "O", "O", "O", "O", "O", "O", "O", "O", "O", "O", "O", "O", "O", "O", "O", "O", "O", "O", "O", "O", "O", "O", "O", "O", "O", "O", "O", "O", "O", "O", "O", "O", "In", "In", "In", "Ga", "Ga", "Ga", "Ga", "Ga", "Ga", "Ga", "Ga", "Al", "Al", "Al", "Ga", "Ga", "Ga", "Ga", "Ga", "Ga", "Ga", "Ga", "Ga", "Ga", "Ga", "Ga", "Ga", "Ga"], "cell": [[5.809, 0.0, 0.0], [-2.925066, 11.899769, 0.0], [0.0, 0.0, 21.32914]], "positions": [[0.154239, 1.902555, -0.025599], [0.166809, 1.973926, 2.994204], [0.160487, 1.993425, 6.019754], [0.164595, 1.918895, 9.031662], [2.791346, 2.124326, 2.998055], [2.79136, 2.129432, 6.019754], [2.783437, 2.101514, 9.022703], [0.060068, 5.942812, 0.007068], [0.031974, 5.889358, 3.009161], [0.03143, 5.880489, 6.019754], [0.057787, 5.9391, 9.004142], [2.836726, 5.931064, 2.998516], [2.842587, 5.92308, 6.019754], [2.850358, 5.949019, 9.057358], [0.130008, 9.845914, -0.071609], [0.116338, 9.826757, 3.001803], [0.115785, 9.829417, 6.019754], [0.121009, 9.838071, 9.028652], [2.731668, 9.960284, 2.99447], [2.735962, 9.956781, 6.019754], [2.730693, 9.93272, 9.051357], [4.302115, 0.042214, 1.489409], [4.311138, 0.058715, 4.514815], [4.310779, 0.051573, 7.521683], [1.60704, 3.90594, 1.494396], [1.615019, 3.909708, 4.514815], [1.61356, 3.910429, 7.518364], [1.562588, 3.866932, 10.408632], [4.129628, 4.041676, 1.526582], [4.132336, 4.01775, 4.514815], [4.135303, 4.028184, 7.493514], [-1.328378, 7.900183, 1.488179], [-1.324289, 7.877501, 4.514815], [-1.33016, 7.89001, 7.521622], [-1.294806, 7.941448, 10.550679], [1.314488, 8.012251, 1.486445], [1.308981, 7.993755, 4.514815], [1.311941, 8.002078, 7.519157], [-1.41889, 11.844851, 1.474124], [-1.411767, 11.883042, 4.514815], [-1.412869, 11.863885, 7.533179], [-1.443052, 11.812937, 10.573002], [2.967096, 4.053986, 0.047518], [2.971915, 4.061697, 3.018516], [2.973799, 4.062206, 6.019754], [2.967088, 4.053494, 8.963698], [-0.105438, 7.824535, 3.004289], [-0.103024, 7.811971, 6.019754], [-0.098639, 7.855419, 9.021229], [1.380346, 1.885147, 1.478172], [1.385064, 1.917858, 4.514815], [1.383185, 1.89421, 7.531025], [1.533858, 10.009764, 1.46651], [1.520453, 10.008525, 4.514815], [1.523488, 10.011494, 7.529586], [1.530284, 10.010485, 10.581749], [4.335286, 1.054473, -0.046105], [4.358642, 1.095439, 2.995408], [4.359147, 1.108296, 6.019754], [4.343501, 1.083914, 9.04113], [-1.46061, 10.826975, 3.003008], [-1.46156, 10.830242, 6.019754], [-1.469614, 10.809429, 9.040184], [-0.025483, 4.851596, 1.494696], [-0.025392, 4.829126, 4.514815], [-0.024584, 4.842334, 7.527092], [2.883446, 6.98016, 1.48553], [2.881826, 6.976373, 4.514815], [2.880629, 6.98028, 7.526922], [2.901355, 7.072634, 10.527726], [0.120587, 1.895456, 12.079664], [0.108369, 1.820526, 15.160814], [0.107964, 1.874595, 18.252145], [2.71947, 1.925444, 12.084529], [2.705071, 1.898684, 15.160814], [2.718119, 1.91757, 18.240064], [2.785028, 2.097048, -0.016163], [0.05051, 5.917224, 12.050714], [0.097661, 5.990014, 15.160814], [0.055483, 5.928102, 18.282049], [2.861741, 6.162675, 12.114629], [2.887297, 6.192791, 15.160814], [2.860134, 6.164262, 18.215924], [2.84401, 5.955499, -0.050991], [0.139016, 9.856596, 12.124795], [0.155158, 9.88106, 15.160814], [0.146831, 9.865205, 18.260161], [2.692741, 9.942185, 12.157923], [2.656668, 9.942785, 15.160814], [2.653109, 9.965365, 18.234677], [2.694357, 9.955006, -0.102384], [1.37758, 11.923346, 10.544453], [1.373865, 11.847497, 13.617147], [1.370911, 11.841044, 16.702896], [1.369584, 11.867558, 19.789298], [1.504506, 3.826771, 13.602735], [1.487696, 3.821811, 16.702896], [1.55679, 3.863137, 19.917053], [4.243509, 3.991847, 10.326336], [4.358965, 3.947776, 13.59887], [4.365185, 3.966412, 16.702896], [4.234783, 4.002055, 20.000022], [-1.249398, 7.981468, 13.621453], [-1.253187, 8.006634, 16.702896], [-1.290521, 7.930607, 19.783076], [1.303741, 8.03307, 10.552873], [1.309465, 8.11175, 13.623858], [1.317648, 8.125497, 16.702896], [1.319571, 8.08224, 19.777381], [-1.45891, 11.788645, 13.635568], [-1.466552, 11.758752, 16.702896], [-1.439396, 11.820905, 19.763941], [3.014097, 4.070928, 12.017798], [2.988538, 4.06399, 15.160814], [3.011864, 4.063874, 18.296583], [-0.079325, 7.868323, 12.073156], [-0.062183, 7.920304, 15.160814], [-0.074681, 7.879371, 18.261671], [-0.094422, 7.861094, -0.016108], [1.339303, 1.844086, 10.557948], [1.294996, 1.807527, 13.630779], [1.283253, 1.776055, 16.702896], [1.330186, 1.844159, 19.777377], [1.497935, 10.008651, 13.63893], [1.506962, 10.015277, 16.702896], [1.49742, 10.006064, 19.755663], [4.330574, 0.988297, 12.102652], [4.30332, 0.946083, 15.160814], [4.320172, 0.954915, 18.240277], [-1.483597, 10.784118, 12.10297], [-1.503131, 10.758053, 15.160814], [-1.499736, 10.767345, 18.250051], [-1.4837, 10.797726, -0.04275], [0.011243, 4.892659, 10.501986], [0.043684, 4.957427, 13.623648], [0.044103, 4.976214, 16.702896], [0.007349, 4.897994, 19.834122], [2.916559, 7.194058, 13.626682], [2.921489, 7.195474, 16.702896], [2.89312, 7.081776, 19.804829]]}}, "run_times": ["r²SCAN relaxation of a strained layer in the DFT code (20 atoms): 48 s on 16 vCPUs (AMD EPYC).", "r²SCAN bands and permittivity of a strained layer in the DFT code (20 atoms): 122 s on 16 vCPUs (AMD EPYC).", "r²SCAN, HSE06, dielectric-dependent hybrid and spin–orbit levels of a strained layer in the DFT code (20 atoms): 103 s on 16 vCPUs (AMD EPYC).", "r²SCAN relaxation of a strained layer in the DFT code (20 atoms): 64 s on 16 vCPUs (AMD EPYC).", "r²SCAN bands and permittivity of a strained layer in the DFT code (20 atoms): 416 s on 16 vCPUs (AMD EPYC).", "r²SCAN, HSE06, dielectric-dependent hybrid and spin–orbit levels of a strained layer in the DFT code (20 atoms): 196 s on 16 vCPUs (Intel Xeon).", "r²SCAN relaxation of the superlattice (140 atoms): 131 s on 16 vCPUs (AMD EPYC)."]}